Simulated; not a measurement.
{"formula": "VWMo2", "space_group": "Fm-3m", "property": "relaxed structure and formation energy", "method": {"name": "r²SCAN", "program": "dft", "known_error": "On alloys and other crystals with few anions or none in our tests, it missed measured formation enthalpies by 0.05 eV per atom and volumes by 1.5% on average. Its competing phases and elements may have used any of our builds. Put on one zero, their energies agreed within 0.13 meV per atom in nine of ten, but about one magnetic run in fifty ended in another state."}, "notes": ["A learned potential took the relaxation's first steps, and DFT finished it. No distortion of lower symmetry was looked for, except any that an order of spins or orbitals brings, so the crystal may be unstable against one.", "The values with spin–orbit coupling rest on a further run, with no atom moved. All the others leave it out.", "The hull is built from a list of measured and predicted phases of these elements, in the same method. Most of those were relaxed by a learned potential and then loosely by DFT, which in a few left the potential's cell as it was.", "In our tests the cohesive energies of 22 transition metals missed by 0.4 eV per atom on average, and a compound carries its elements' errors in proportion.", "The states at the Fermi level are averaged over about 0.1 eV.", "The formation energy is relative to bcc V, bcc W and bcc Mo.", "Our list of phases has no other structure of this formula, so none was compared."], "values": {"formation_energy_eV_per_atom": -0.111, "energy_above_hull_meV_per_atom": 0, "cohesive_energy_eV_per_atom": 6.09, "band_gap_eV": 0.0, "states_at_fermi_level_per_eV_per_atom": 0.47, "unenhanced_sommerfeld_coefficient_mJ_per_K2_per_mol_of_atoms": 1.12, "density_g_per_cm3": 11.74, "volume_Å3_per_atom": 15.09, "magnetic_order": "none", "formation_energy_with_spin_orbit_eV_per_atom": -0.104, "band_gap_with_spin_orbit_eV": 0.0, "states_at_fermi_level_with_spin_orbit_per_eV_per_atom": 0.49, "dimensions_of_bonding": 3, "is_polar": false, "nearest_neighbours_Å": {"V–Mo": 2.7, "W–Mo": 2.7}, "neighbours": {"V": "8 Mo at 2.70 Å and 6 W at 3.11 Å", "W": "8 Mo at 2.70 Å and 6 V at 3.11 Å", "Mo": "4 W at 2.70 Å, 4 V at 2.70 Å and 6 Mo at 3.11 Å"}, "lowest_mixture_of_other_formulas": [{"formula": "V2W3Mo4", "space_group": "P-3m1", "share_of_atoms": 0.75, "formation_energy_eV_per_atom": -0.103, "structure_is_by_analogy": true}, {"formula": "VMo2", "space_group": "I4/mmm", "share_of_atoms": 0.25, "formation_energy_eV_per_atom": -0.131, "structure_is_from": "Alexandria"}], "energy_above_that_mixture_meV_per_atom": -1}, "structure": {"cell": {"a": 6.227}, "sites": [["V", "4a", 0, 0, 0], ["W", "4b", 0.5, 0.5, 0.5], ["Mo", "8c", 0.25, 0.25, 0.25]], "relaxed_in": "r²SCAN", "before_relaxation": {"source": "a calculated one from the Open Quantum Materials Database", "space_group": "Fm-3m", "cell": {"a": 6.247}, "sites": [["V", "4a", 0, 0, 0], ["W", "4b", 0.5, 0.5, 0.5], ["Mo", "8c", 0.25, 0.25, 0.25]]}}, "notes_on_the_results": {"notes": ["The relaxed crystal is itself among the listed phases, one from OQMD.", "No lower state came from starting with parallel or opposed spins."]}, "run_times": {"relaxation_and_ground_state": ["The learned potential PET-OMat, first guess at the structure, which DFT may not use (4 atoms): 8 s on 4 vCPUs (AMD EPYC).", "r²SCAN single point, 7 runs: from 6 s (4 atoms, 8×8×8 k-mesh, light settings) to 15 s (8 atoms, 256 k-points, spin-polarised, light settings) on 4 vCPUs, summing to 61 s.", "r²SCAN relaxation, 2 runs (4 atoms): 7 s (9×9×9 k-mesh, 4 steps) and 11 s (15×15×15 k-mesh, 3 steps) on 4 vCPUs (AMD EPYC).", "r²SCAN single point with band energies (4 atoms, 9×9×9 k-mesh, bands at 132 k-points): 10 s on 4 vCPUs (Intel Xeon).", "r²SCAN single point with density of states (4 atoms, 13×13×13 k-mesh): 8 s on 4 vCPUs (AMD EPYC).", "r²SCAN+SOC single point with density of states (4 atoms, 13×13×13 k-mesh): 9 s on 16 vCPUs (AMD EPYC).", "Together these used 9.4 vCPU-minutes."]}}